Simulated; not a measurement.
{"title": "Surface group's replacement, on β-Si₃N₄(0001) with 6.0 NH₂ and 6.0 NH per nm²: aniline replaces a surface NH₂ with NHPh, releasing NH₃", "sort": "surface group's replacement", "process": "Steps of this sort occur in a surface's treatment before or during atomic layer deposition. These molecules and this surface are one of many combinations that were calculated for comparison, and need not be a working process.", "equation": "NH₂* + aniline → NHPh* + NH₃", "notation": "A star marks what is bound to the surface.", "surface": "β-Si₃N₄(0001) with 6.0 NH₂ and 6.0 NH per nm²", "molecules": ["aniline", "NH₃, ammonia"], "series": [{"series": "on several surfaces: aniline replaces a surface NH₂ with NHPh, releasing NH₃", "what_changes": "the surface", "here": "β-Si₃N₄(0001) with 6.0 NH₂ and 6.0 NH per nm²"}, {"series": "on β-Si₃N₄(0001) with 6.0 NH₂ and 6.0 NH per nm²: HY replaces a surface NH₂ with Y, releasing NH₃", "what_changes": "the molecule HY", "here": "aniline"}], "method": {"slab": "The slab was cut from the bulk crystal, with five atomic planes. Its lowest layers are held at the bulk's places, and their cut bonds are capped with H. Its top was annealed with the learned potential PET-MAD-S 1.6, and r²SCAN+rVV10 then chose among several forms. The cell has r²SCAN+rVV10's own lattice constants. The crystal's own narrow channels run straight through the slab, to its held back. For this record DFT relaxed all but the 60 held atoms of the slab's 159 (Si₄₅N₆₉H₄₅), in a periodic cell of 13.16 by 13.16 Å at 120° (1.50 nm²) that is 27.5 Å high. Any DFT that went into making the slab beforehand, as for its lattice constants, was done in our DFT code, another plane-wave PAW code.", "dft": "Plane-wave PAW DFT in VASP 6.6.1, with a cutoff of 500 eV, the Γ point alone, Gaussian smearing of 0.01 eV and a dipole correction. Each gas is one molecule in a box, at the same cutoff. The PAW datasets are VASP's C_GW_new, H_GW, N_GW_new and Si, whose projectors are applied in real space on slabs. Structures were converged on r²SCAN+rVV10's own forces, to 0.03 eV/Å unless a doubt says otherwise, by our optimiser, in which a learned potential only chooses the next point, or for some of this step's minima by a preconditioned L-BFGS on DFT's forces alone. Each energy is then a single point from a fresh start, with its total moment held at a whole number. Where a closed shell on a slab had orbitals that polarise easily, or a narrow gap, a start with opposed moments was tried too, and a triplet if that won, if the gap was narrow or, in r²SCAN+rVV10, if one atom had filled and empty levels close together. A molecule with a small gap was tried at other total moments. Other methods began from r²SCAN+rVV10's moments, and on a slab kept an open shell's total. The lowest state is given, and that search can miss a lower one. The values in HSE06-D3(BJ), rev-vdW-DF2 and RPBE are such single points on r²SCAN+rVV10's structures, and not those methods' own minima or saddles. RPBE has no dispersion term, so can put a state that dispersion binds, as it does a large adsorbed molecule, far too high. Short launches in RPBE start each run, seed its spins, and print the charges of r²SCAN+rVV10's orbitals, which they then hold still. Their energies and forces, of which VASP can warn, aren't used.", "search": "Paths were searched with the potential PET-MAD (PET-MAD-S 1.6, learned from r²SCAN without spin), with D3(BJ) added. From 1 choice of reacting atoms it relaxed 224 poses with the bonds half made, tried to climb from 32 of them to saddles, and drove the bonds from 20 other starts, and found 51 paths, repeats included. A second learned potential made 158 further searches for saddles and relaxed 200 poses of the adsorbed gas. 4 of the lowest paths were then tried in DFT. The record gives one that runs downhill from the gas if there is one, and otherwise the lowest, preferring those without side reactions. Each saddle has a negative curvature in DFT, and was followed down on both sides. A lower path, or another reaction altogether, may exist. Any barrier between the gas and the path's start wasn't searched for in DFT.", "clusters": "A value “on a cluster” is the slab's in HSE06-D3(BJ), plus the named method's less HSE06-D3(BJ)'s on C6H15N5Si, which is cut from each structure around the reacting atoms, with H on its 5 cut bonds. A gas is its own cluster. Those runs are PySCF's, all-electron and scalar-relativistic (X2C), with density fitting and no counterpoise correction. The functionals are in x2c-TZVPPall with added diffuse functions, and the VV10 and rVV10 terms are evaluated on densities that were converged without them. Whatever the cluster leaves out, such as most of a molecule's binding by dispersion, stays the hybrid's. As a test of the cut, the change from r²SCAN+rVV10 to HSE06-D3(BJ) in the reaction energy differs by 0.03 eV between cluster and slab, or 16% of that value. In six other cases, ωB97M-V's values on a cluster lay a mean 0.07 eV (6%) from its values on the whole slab in our DFT code, mostly binding more, and 0.19 eV (25%) for one adsorption.", "zero_point_terms": "They are harmonic, from the vibrations of 12 atoms at and around the reacting bonds, with all the others held. Each is for r²SCAN+rVV10's own states, and needn't suit a method whose value is between others. None is given for a value whose free molecule isn't wholly among those atoms. DFT's are from central differences of 0.03 Å, which soften the turning of an X–H, so that a free H₂'s or HF's reads up to about 200i cm⁻¹. "}, "known_errors": ["This sort of step hasn't been checked against measurements. Where 17 of our saddles' energies from the gas were set against experiments, mostly for small molecules on silicon and metals, r²SCAN+rVV10 was off by 0.38 eV on average (70% of their mean size), and too low in 16. On the same structures the error was 0.30 eV (55%) in rev-vdW-DF2, 0.28 eV (51%) in RPBE. These checks, and any counts of repeated searches, are from calculations in our DFT code, another code. On our DFT code's structures for 81 cases, VASP's barriers and energies differed from that code's by a mean 0.016 eV in r²SCAN+rVV10 (1.4% of their mean size), by 0.009 eV or less in HSE06-D3(BJ) and RPBE (under 1%), and by 0.031 eV in rev-vdW-DF2 (3%). In the 38 quickest of 64 cases that were repeated whole, r²SCAN+rVV10's values differed by a median 0.013 eV (1%). But three of those searches ended with another path or site, and had values up to fourfold, or 1.5 eV, apart.", "In 97 random steps of this kind, searched with one potential, a second search with twice the tries found a path more than 0.1 eV lower, or one with no barrier, in 16, where barriers averaged 0.9 eV. Three slower ones hadn't ended, and neither search can find a mechanism that wasn't among its routes.", "In our DFT code, a finer k-mesh moved barriers and reaction energies by under 0.01 eV on average (under 1%), and by 0.17 eV at most.", "Energies are electronic ones, extrapolated to no smearing, with no zero-point, thermal or entropy terms and no spin–orbit coupling. They hold for this slab and coverage, and the slab's size wasn't varied for this case."], "reacting_bonds": {"site_and_mechanism": "in place of an NH₂ bonded to one Si, with the molecule's hydrogen going straight to the NH₂", "bonds_to_form": ["H167–N134", "Si86–N160"], "bonds_to_break": ["N160–H167"], "bonds_free_to_break_or_stay": ["Si86–N134"]}, "outcome": "Two saddles were found on the path.", "values": [{"quantity": "barrier", "definition": "The energy of saddle 2 less that of the adsorbed complex. It's the path's largest rise from a minimum to a later saddle. The path itself starts 0.21 eV above the latter, and no barrier between those two was calculated.", "eV": {"r²SCAN+rVV10": 2.18, "HSE06-D3(BJ)": 2.26, "rev-vdW-DF2": 2.14, "RPBE": 2.63, "ωB97M-V on a cluster": null}, "agreement": "The slab's 3 methods with dispersion span 0.12 eV, or 6% of r²SCAN+rVV10's value.", "zero_point_term_to_add_eV": {"r²SCAN+rVV10": 0.01}}, {"quantity": "saddle's energy from the gas", "definition": "The energy of saddle 2 less that of the reactants apart. It's negative where the saddle lies below the gas's level.", "eV": {"r²SCAN+rVV10": 1.49, "HSE06-D3(BJ)": 1.54, "rev-vdW-DF2": 1.54, "RPBE": 2.73, "ωB97M-V on a cluster": 1.56}, "agreement": "The slab's 3 methods with dispersion agree on the sign, and span 0.05 eV, or 3% of r²SCAN+rVV10's value. RPBE, without dispersion, has the same sign as r²SCAN+rVV10."}, {"quantity": "reverse barrier", "definition": "The energy of saddle 2 less that of the path's end. It's the largest such rise on the way back from the path's end.", "eV": {"r²SCAN+rVV10": 1.6, "HSE06-D3(BJ)": 1.67, "rev-vdW-DF2": 1.54, "RPBE": 1.76, "ωB97M-V on a cluster": 1.69}, "agreement": "The slab's 3 methods with dispersion span 0.13 eV, or 8% of r²SCAN+rVV10's value.", "zero_point_term_to_add_eV": {"r²SCAN+rVV10": 0.05}}, {"quantity": "largest rise", "definition": "Each method's own largest rise from one state to a later one, between the reactants and the products, among the states that it calculated. In r²SCAN+rVV10 it's from the adsorbed complex to saddle 2.", "eV": {"r²SCAN+rVV10": 2.18, "HSE06-D3(BJ)": 2.26, "rev-vdW-DF2": 2.14, "RPBE": 2.73, "ωB97M-V on a cluster": null}, "agreement": "The slab's 3 methods with dispersion span 0.12 eV, or 6% of r²SCAN+rVV10's value.", "zero_point_term_to_add_eV": {"r²SCAN+rVV10": 0.01}}, {"quantity": "adsorption energy", "definition": "The energy of the adsorbed complex less that of the reactants apart. It's negative where the gas binds, before it reacts. Places near the reacting sites were searched, and DFT also began from the lowest pose of a separate search over the whole face.", "eV": {"r²SCAN+rVV10": -0.69, "HSE06-D3(BJ)": -0.72, "rev-vdW-DF2": -0.6, "RPBE": 0.1, "ωB97M-V on a cluster": null}, "agreement": "The slab's 3 methods with dispersion agree on the sign, and span 0.12 eV, or 17% of r²SCAN+rVV10's value. RPBE, without dispersion, has the opposite sign to r²SCAN+rVV10."}, {"quantity": "reaction energy", "definition": "The energy of the products apart less that of the reactants apart. It's negative where the step releases energy. The surface after was relaxed from this path's end, and may not be in its lowest form.", "eV": {"r²SCAN+rVV10": 0.16, "HSE06-D3(BJ)": 0.11, "rev-vdW-DF2": 0.21, "RPBE": 0.78, "ωB97M-V on a cluster": 0.13}, "agreement": "The slab's 3 methods with dispersion agree on the sign, and span 0.10 eV, or 62% of r²SCAN+rVV10's value. RPBE, without dispersion, has the same sign as r²SCAN+rVV10."}, {"quantity": "reaction energy to the lowest product found", "definition": "The same equation's energy, to the lowest product of a separate search over sites and conformers, which a learned potential proposed and DFT relaxed. No path to that product was calculated. This case's series take this value. Its route or site, before it relaxed: in place of an NH₂ bonded to one Si, with the molecule's hydrogen going straight to the NH₂. In it Si86 is bonded to N97, N95, N160 and N80; N160 is bonded to H168, C161 and Si86.", "eV": {"r²SCAN+rVV10": -0.28, "HSE06-D3(BJ)": -0.38, "rev-vdW-DF2": -0.25, "RPBE": 0.31}, "agreement": "The slab's 3 methods with dispersion agree on the sign, and span 0.13 eV, or 46% of r²SCAN+rVV10's value. RPBE, without dispersion, has the opposite sign to r²SCAN+rVV10."}, {"quantity": "reaction energy before anything leaves", "definition": "The energy of the path's end less that of the reactants apart.", "eV": {"r²SCAN+rVV10": -0.11, "HSE06-D3(BJ)": -0.13, "rev-vdW-DF2": 0.0, "RPBE": 0.97, "ωB97M-V on a cluster": -0.13}, "agreement": "The slab's 3 methods with dispersion span 0.13 eV, or 118% of r²SCAN+rVV10's value. RPBE, without dispersion, has the opposite sign to r²SCAN+rVV10."}, {"quantity": "desorption energy of what leaves", "definition": "The energy of the products apart less that of the path's end. It includes the surface's relaxation afterwards, and no barrier to it was searched for.", "eV": {"r²SCAN+rVV10": 0.27, "HSE06-D3(BJ)": 0.25, "rev-vdW-DF2": 0.21, "RPBE": -0.19, "ωB97M-V on a cluster": 0.26}, "agreement": "The slab's 3 methods with dispersion agree on the sign, and span 0.06 eV, or 22% of r²SCAN+rVV10's value. RPBE, without dispersion, has the opposite sign to r²SCAN+rVV10.", "zero_point_term_to_add_eV": {"r²SCAN+rVV10": -0.06}}], "rate_constants": {"about": "log₁₀ of rates in s⁻¹ over one saddle at one site, by harmonic transition-state theory. Each takes its method's energies, and r²SCAN+rVV10's quantum vibrations of the atoms that the zero-point terms cover, with those under 50 cm⁻¹ raised to that. The spread is that of the methods with dispersion. It isn't the whole error, since tunnelling, other paths, anharmonic motion and the other atoms' entropy are left out. None is given where a barrier is too low for the theory, or from a molecule that the method binds by under 3kT. They haven't been checked against measurements, and aren't rates of growth or etching.", "tables": [{"of": "From the adsorbed complex over saddle 2. The molecule can desorb instead, so this doesn't rank gases by how readily they react.", "rates": [{"celsius": 100, "log10_per_second": {"r²SCAN+rVV10": -17.1, "HSE06-D3(BJ)": -18.2, "rev-vdW-DF2": -16.6, "RPBE": null}, "spread_in_decades": 1.6}, {"celsius": 200, "log10_per_second": {"r²SCAN+rVV10": -10.8, "HSE06-D3(BJ)": -11.7, "rev-vdW-DF2": -10.5, "RPBE": null}, "spread_in_decades": 1.2}, {"celsius": 300, "log10_per_second": {"r²SCAN+rVV10": -6.7, "HSE06-D3(BJ)": -7.5, "rev-vdW-DF2": -6.4, "RPBE": null}, "spread_in_decades": 1.1}, {"celsius": 400, "log10_per_second": {"r²SCAN+rVV10": -3.9, "HSE06-D3(BJ)": -4.5, "rev-vdW-DF2": -3.6, "RPBE": null}, "spread_in_decades": 0.9}]}, {"of": "Backwards from the path's end over saddle 2. The molecule can desorb instead, so this doesn't rank gases by how readily they react.", "rates": [{"celsius": 100, "log10_per_second": {"r²SCAN+rVV10": -11.2, "HSE06-D3(BJ)": -12.2, "rev-vdW-DF2": -10.4, "RPBE": null, "ωB97M-V on a cluster": -12.4}, "spread_in_decades": 2.0}, {"celsius": 200, "log10_per_second": {"r²SCAN+rVV10": -6.5, "HSE06-D3(BJ)": -7.3, "rev-vdW-DF2": -5.9, "RPBE": null, "ωB97M-V on a cluster": -7.5}, "spread_in_decades": 1.6}, {"celsius": 300, "log10_per_second": {"r²SCAN+rVV10": -3.5, "HSE06-D3(BJ)": -4.2, "rev-vdW-DF2": -3.0, "RPBE": null, "ωB97M-V on a cluster": -4.4}, "spread_in_decades": 1.4}, {"celsius": 400, "log10_per_second": {"r²SCAN+rVV10": -1.4, "HSE06-D3(BJ)": -2.0, "rev-vdW-DF2": null, "RPBE": null, "ωB97M-V on a cluster": -2.1}}]}]}, "notes": ["ωB97M-V on a cluster gave no energy for the adsorbed complex. That calculation wasn't run.", "HSE06-D3(BJ)'s exact exchange is on VASP's coarser grid (PRECFOCK = Fast). "], "states": {"about": "All of these are r²SCAN+rVV10's, unless a key names another method. An atom's number is its place in the cell, and a bonded neighbour is any atom within about 1.3 times the sum of the covalent radii, which at a saddle can be a mere contact. Energies count from the surface before the step, with any arriving gas far away. An imaginary wavenumber is from DFT's curvature along a direction that the optimiser's model gave, so its size is roughly a lower limit. Stiff vibrations are the harmonic ones above 1300 cm⁻¹, of the atoms around the reacting bonds alone. A slab's gap and edges are those of the whole thin slab at its k-points, surface states and underside included, so they aren't the material's own. Where a molecule has no bound empty level, its LUMO is a state of its box. The dipole is the whole cell's, and is positive where its positive end is on top. Bader's charges are from VASP's smooth valence density, in basins that critic2 found, and in tests lay up to 0.23 e from those of our DFT code (about 6% of Si's, and 10% of H's). Bader's charges are left out where their basins were doubtful, and on a slab with covalent bonds between like atoms, where their signs can mislead. Hirshfeld's are on another scale, and are usually several times smaller. ", "in_order": [{"state": "the surface before the step", "is": "a minimum", "lengths_Å": {"Si86–N134": 1.73}, "stiff_vibrations_per_cm": [1526, 3390, 3502, 3602], "bonded_neighbours_Å": {"Si86": "N97 1.71, N95 1.73, N134 1.73, N80 1.73", "N134": "H140 1.01, H137 1.01, Si86 1.73"}, "bader_charges_e": {"Si86": 3.1, "N134": -1.65}, "hirshfeld_charges_e": {"Si86": 0.46, "N134": -0.29}, "gap_eV": {"r²SCAN+rVV10": 3.7, "HSE06-D3(BJ)": 4.14}, "band_edges_from_the_vacuum_eV": {"r²SCAN+rVV10": {"highest_filled": -4.24, "lowest_empty": -0.54}, "HSE06-D3(BJ)": {"highest_filled": -4.87, "lowest_empty": -0.73}}, "dipole_e_Å": 0.75}, {"state": "the arriving gas", "is": "a molecule of C₆H₇N", "lengths_Å": {"N160–H167": 1.01}, "stiff_vibrations_per_cm": [1361, 1371, 1644, 3534, 3636], "bonded_neighbours_Å": {"N160": "H168 1.01, H167 1.01, C161 1.39", "H167": "N160 1.01"}, "hirshfeld_charges_e": {"N160": -0.19, "H167": 0.12}, "homo_lumo_gap_eV": {"r²SCAN+rVV10": 4.28, "HSE06-D3(BJ)": 5.05}}, {"state": "the adsorbed complex", "is": "a minimum off the path, the lowest that was found with the gas whole, which may lie at another site", "energy_eV": -0.69, "lengths_Å": {"N160–H167": 1.02, "H167–N152": 2.08, "H168–N144": 2.19}, "bonded_neighbours_Å": {"N144": "H150 1.02, H145 1.02, Si90 1.74", "N152": "H155 1.02, H158 1.02, Si92 1.74", "N160": "H168 1.01, H167 1.02, C161 1.38", "H167": "N160 1.02", "H168": "N160 1.01"}, "hirshfeld_charges_e": {"N144": -0.28, "N152": -0.28, "N160": -0.2, "H167": 0.08, "H168": 0.09}, "gap_eV": {"r²SCAN+rVV10": 3.76, "HSE06-D3(BJ)": 4.33}, "dipole_e_Å": 0.31}, {"state": "the path's start", "is": "a minimum", "energy_eV": -0.48, "lengths_Å": {"H167–N134": 2.03, "Si86–N160": 3.92, "N160–H167": 1.02, "Si86–N134": 1.74}}, {"state": "saddle 1", "is": "a saddle", "energy_eV": 1.36, "lengths_Å": {"H167–N134": 1.02, "Si86–N160": 2.42, "N160–H167": 2.2, "Si86–N134": 1.88}, "angles_deg": {"N160–H167–N134": 96, "Si86–N134–H167": 104, "H167–N160–Si86": 61, "N134–Si86–N160": 71}, "bonded_neighbours_Å": {"Si86": "N97 1.70, N95 1.71, N80 1.79, N134 1.88", "N134": "H167 1.02, H137 1.02, H140 1.02, Si86 1.88", "N160": "H168 1.02, C161 1.36", "H167": "N134 1.02"}, "hirshfeld_charges_e": {"Si86": 0.49, "N134": -0.12, "N160": -0.26, "H167": 0.13}, "gap_eV": {"r²SCAN+rVV10": 3.02, "HSE06-D3(BJ)": 3.35}, "dipole_e_Å": 0.1}, {"state": "intermediate 1", "is": "a minimum", "energy_eV": 1.26, "lengths_Å": {"H167–N134": 1.02, "Si86–N160": 1.98, "N160–H167": 2.34, "Si86–N134": 1.96}}, {"state": "saddle 2", "is": "a saddle", "energy_eV": 1.49, "lengths_Å": {"H167–N134": 1.02, "Si86–N160": 1.85, "N160–H167": 2.48, "Si86–N134": 2.54}, "angles_deg": {"N160–H167–N134": 82, "Si86–N134–H167": 100, "H167–N160–Si86": 83, "N134–Si86–N160": 69}, "bonded_neighbours_Å": {"Si86": "N97 1.71, N95 1.73, N80 1.81, N160 1.85", "N134": "H167 1.02, H140 1.02, H137 1.02", "N160": "H168 1.01, C161 1.37, Si86 1.85", "H167": "N134 1.02"}, "hirshfeld_charges_e": {"Si86": 0.5, "N134": -0.2, "N160": -0.2, "H167": 0.1}, "gap_eV": {"r²SCAN+rVV10": 3.67, "HSE06-D3(BJ)": 4.08}, "dipole_e_Å": 0.46}, {"state": "the path's end", "is": "a minimum", "energy_eV": -0.11, "lengths_Å": {"H167–N134": 1.01, "Si86–N160": 1.76, "N160–H167": 3.98, "Si86–N134": 4.61}, "bonded_neighbours_Å": {"Si86": "N97 1.70, N95 1.72, N80 1.74, N160 1.76", "N134": "H167 1.01, H140 1.02, H137 1.02", "N160": "H168 1.01, C161 1.39, Si86 1.76", "H167": "N134 1.01"}, "hirshfeld_charges_e": {"Si86": 0.48, "N134": -0.27, "N160": -0.21, "H167": 0.1}, "gap_eV": {"r²SCAN+rVV10": 3.72, "HSE06-D3(BJ)": 4.2}, "dipole_e_Å": 0.58}, {"state": "the surface after the step", "is": "a minimum", "lengths_Å": {"Si86–N160": 1.76}, "stiff_vibrations_per_cm": [1382, 1480, 3364, 3518], "bonded_neighbours_Å": {"Si86": "N97 1.71, N95 1.72, N80 1.73, N160 1.76", "N160": "H168 1.01, C161 1.38, Si86 1.76"}, "hirshfeld_charges_e": {"Si86": 0.48, "N160": -0.2}, "gap_eV": {"r²SCAN+rVV10": 3.8, "HSE06-D3(BJ)": 4.25}, "band_edges_from_the_vacuum_eV": {"r²SCAN+rVV10": {"highest_filled": -4.53, "lowest_empty": -0.73}, "HSE06-D3(BJ)": {"highest_filled": -5.12, "lowest_empty": -0.87}}, "dipole_e_Å": 0.52}, {"state": "the leaving gas", "is": "a molecule of NH₃", "lengths_Å": {"H167–N134": 1.01}, "stiff_vibrations_per_cm": [1662, 1662, 3447, 3569, 3570], "bonded_neighbours_Å": {"N134": "H137 1.01, H167 1.01, H140 1.01", "H167": "N134 1.01"}, "bader_charges_e": {"N134": -1.21, "H167": 0.4}, "hirshfeld_charges_e": {"N134": -0.3, "H167": 0.1}, "homo_lumo_gap_eV": {"r²SCAN+rVV10": 6.21, "HSE06-D3(BJ)": 6.75}}]}, "structures": {"about": "Positions in Å of the reacting groups and the atoms that hold them, with the vacuum along +z. The slab is periodic in its plane, so two bonded atoms may be printed a cell apart. The minima and saddles are r²SCAN+rVV10's.", "the path's start": "N80 1.96 8.98 11.55; Si86 1.55 9.81 13.02; N95 2.20 11.40 13.17; N97 -0.15 9.98 12.93; N134 1.93 9.00 14.50; H137 2.83 9.22 14.92; H140 1.84 7.99 14.43; N160 0.06 10.05 16.64; C161 -0.66 9.06 17.28; C162 -1.61 9.37 18.26; C163 -2.39 8.37 18.83; C164 -2.25 7.04 18.43; C165 -1.30 6.72 17.47; C166 -0.50 7.71 16.90; H167 0.82 9.73 16.03; H168 0.25 10.88 17.18; H169 -1.75 10.40 18.56; H170 -3.12 8.63 19.59; H171 -2.87 6.26 18.87; H172 -1.17 5.69 17.14; H173 0.24 7.46 16.15", "saddle 1": "N80 1.97 9.00 11.59; Si86 1.54 9.82 13.13; N95 2.21 11.40 13.16; N97 -0.15 9.90 12.94; N134 2.64 8.80 14.26; H137 3.46 8.40 13.80; H140 2.10 8.06 14.72; N160 0.88 10.19 15.42; C161 0.71 9.33 16.46; C162 0.87 9.71 17.82; C163 0.68 8.81 18.86; C164 0.32 7.48 18.61; C165 0.17 7.08 17.29; C166 0.37 7.97 16.24; H167 2.91 9.45 15.00; H168 1.24 11.07 15.77; H169 1.14 10.74 18.04; H170 0.81 9.15 19.88; H171 0.17 6.79 19.43; H172 -0.12 6.05 17.07; H173 0.22 7.62 15.21", "saddle 2": "N80 1.95 8.99 11.66; Si86 1.50 9.83 13.20; N95 2.23 11.40 13.12; N97 -0.18 9.94 12.92; N134 3.26 8.49 14.45; H137 4.04 7.96 14.07; H140 2.71 7.86 15.04; N160 1.26 9.95 15.03; C161 0.82 9.19 16.07; C162 0.74 9.73 17.37; C163 0.26 8.97 18.43; C164 -0.16 7.66 18.24; C165 -0.08 7.11 16.97; C166 0.41 7.85 15.90; H167 3.63 9.20 15.07; H168 1.74 10.79 15.35; H169 1.06 10.76 17.53; H170 0.21 9.42 19.42; H171 -0.54 7.07 19.07; H172 -0.40 6.09 16.81; H173 0.49 7.41 14.91", "the path's end": "N80 1.96 8.98 11.58; Si86 1.54 9.83 13.03; N95 2.21 11.42 13.11; N97 -0.16 9.98 12.97; N134 4.48 8.50 16.32; H137 5.13 8.10 15.65; H140 3.71 7.86 16.43; N160 2.06 9.17 14.58; C161 1.30 8.75 15.66; C162 1.54 9.26 16.95; C163 0.82 8.82 18.05; C164 -0.18 7.86 17.90; C165 -0.44 7.37 16.62; C166 0.28 7.80 15.52; H167 4.96 8.54 17.22; H168 2.87 9.67 14.93; H169 2.32 10.01 17.08; H170 1.04 9.23 19.03; H171 -0.75 7.51 18.75; H172 -1.23 6.63 16.48; H173 0.09 7.42 14.53"}, "run_times": ["search for the step's paths with the learned potential PET-MAD and D3(BJ) (173 atoms): 6,555 s on 16 vCPUs (AMD EPYC).", "first guesses at the step's saddles with the learned potential PET-MAD and D3(BJ) (173 atoms): 758 s on 16 vCPUs (AMD EPYC).", "searches for saddles and their ends with a learned potential, and not DFT, 3 runs (173 atoms): 30 to 149 s each on one shared H100.", "relaxations with a learned potential, and not DFT, 2 runs (169 to 173 atoms): 43 to 57 s each on one shared H100.", "checks of the proposed structures with the learned potential PET-MAD and D3(BJ), 2 runs (173 atoms): 55 to 370 s each on 8 vCPUs (Intel Xeon).", "search for the lowest product with the learned potential PET-MAD and D3(BJ) (173 atoms): 773 s on 16 vCPUs (Intel Xeon).", "single points of a molecule or a capped cluster in HSE06-D3(BJ), ωB97M-V, r²SCAN+rVV10, in a triple-zeta basis, in PySCF, 3 runs (4 to 14 atoms): 8 to 64 s each on 8 vCPUs (AMD EPYC, Intel Xeon).", "single points of a molecule or a capped cluster in HSE06-D3(BJ), ωB97M-V, r²SCAN+rVV10, in a triple-zeta basis, in PySCF, 4 runs (23 to 27 atoms): 171 to 783 s each on 16 vCPUs (AMD EPYC)."]}